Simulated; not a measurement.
{"material": "amorphous Ti₀.₆Tb₀.₄O₁.₈ on 4H-SiC", "family": "amorphous insulators on GaN and silicon carbide", "design": {"channel": "4H-SiC", "host": "Ti", "guest": "Tb", "share": 0.4, "nitrogen": 0}, "what": "one cell of amorphous Ti₀.₆Tb₀.₄O₁.₈", "formula": "Tb14Ti21O63", "method": "Quenched from the melt with the learned potential PET-MAD, which also gave the vibrations, and relaxed with its cell in r²SCAN (our DFT code). The gap with vibrations is from one snapshot, so its difference from the gap at rest is noisy. A gap is at Γ. It passes over one filled level for every 20 anions, and up to as many empty ones that are spread over fewer than ten atoms. The optical permittivity is from r²SCAN in VASP.", "check_against_measurements": {"summary": "Barriers for holes were compared with 18 photoemission values from three groups, mostly of simple oxides on GaN. A change of insulator within one group's values was 0.63 eV off, against 1.03 eV for predicting no change, but among the metal oxides alone it was hardly better than predicting no change. Barriers for electrons failed the same check (1.6 eV off, no better than no change), and oxynitrides, the interface's own dipole and the other properties are unchecked.", "properties": {"barrier for holes": {"bar": "missed, with an error in a change of 0.63 eV, where 0.5 was allowed and predicting no change gives 1.03", "least_change_taken_as_resolved": "0.65 eV"}}, "failed": {"barrier for electrons": "an error in a change of 1.63 eV, against a bar of 0.50 and 1.60 for predicting no change"}}, "caveats": ["The learned potential treated Tb as Y. DFT has Tb with its 4f shell in the core, so the edges leave out any 4f levels.", "The hybrid's gaps of these glasses can miss those of real films by about 2 eV either way. Silica's is 9.9 eV against a measured 8.9 (Afanas'ev and Stesmans, 2000), and MgO's barriers on GaN are 2.3 eV for holes and 0.1 for electrons, against a measured 1.2 and 2.8 (Supardan and colleagues, 2019)."], "caution": "Some of these results are doubtful; see the notes after them.", "quench_ps": 14.4, "partly_crystallised": false, "density_g_cm3": 5.413, "optical_permittivity_zz": 4.427, "gap_ev": {"r2scan": 3.464, "hse06": 4.681, "dielectric_dependent_pbe0": 5.307, "dielectric_dependent_pbe0_with_vibrations": 5.408}, "cations": {"Tb": {"anions_around": 7.0, "median_bond_angstrom": 2.352}, "Ti": {"anions_around": 5.238, "median_bond_angstrom": 1.917}}, "largest_force_left_ev_angstrom": 0.033, "structure_from_learned_potential": {"lattice_angstrom": [[10.859, 0.0, 0.0], [0.0, 10.859, 0.0], [0.0, 0.0, 10.859]], "sites_fractional": [["Tb", 0.7562, 0.3861, 0.2365], ["O", 0.0171, 0.6173, 0.998], ["O", 0.2633, 0.6002, 0.9178], ["O", 0.6158, 0.4414, 0.8614], ["Tb", 0.9059, 0.1883, 0.6889], ["Ti", 0.3379, 0.0178, 0.4889], ["Ti", 0.8565, 0.9417, 0.5088], ["Ti", 0.7936, 0.4312, 0.8289], ["O", 0.3068, 0.3663, 0.1977], ["O", 0.2319, 0.4145, 0.7295], ["O", 0.5256, 0.6736, 0.3929], ["Ti", 0.5104, 0.7804, 0.0058], ["O", 0.5924, 0.33, 0.527], ["O", 0.461, 0.1885, 0.0235], ["O", 0.9973, 0.0867, 0.8528], ["Ti", 0.5706, 0.4756, 0.4431], ["Ti", 0.9256, 0.7867, 0.7543], ["O", 0.9699, 0.8452, 0.9109], ["Tb", 0.1531, 0.767, 0.0029], ["Ti", 0.6122, 0.5238, 0.0206], ["O", 0.7395, 0.9435, 0.3721], ["O", 0.8213, 0.8018, 0.599], ["O", 0.1292, 0.2949, 0.346], ["O", 0.4901, 0.8251, 0.6272], ["Ti", 0.9896, 0.8929, 0.2477], ["Tb", 0.6021, 0.2213, 0.8841], ["O", 0.7157, 0.5769, 0.1658], ["O", 0.9934, 0.8586, 0.4129], ["Ti", 0.2509, 0.1978, 0.2601], ["Tb", 0.4238, 0.508, 0.7869], ["Tb", 0.6466, 0.9207, 0.7203], ["O", 0.5177, 0.9041, 0.2613], ["O", 0.6681, 0.1339, 0.2146], ["O", 0.7734, 0.0386, 0.6195], ["Tb", 0.05, 0.2268, 0.9892], ["Tb", 0.3365, 0.0365, 0.9965], ["O", 0.2339, 0.0715, 0.3774], ["Ti", 0.7998, 0.909, 0.9675], ["O", 0.2983, 0.7072, 0.6778], ["O", 0.1225, 0.169, 0.6668], ["Tb", 0.8864, 0.5207, 0.5386], ["O", 0.0376, 0.6684, 0.7085], ["O", 0.2277, 0.6107, 0.1684], ["O", 0.2827, 0.6295, 0.4273], ["O", 0.8409, 0.238, 0.3418], ["Ti", 0.2643, 0.2529, 0.7174], ["Ti", 0.1241, 0.0229, 0.7655], ["O", 0.8866, 0.748, 0.2], ["O", 0.2741, 0.97, 0.6459], ["O", 0.5497, 0.0995, 0.7246], ["O", 0.8777, 0.2401, 0.0967], ["O", 0.7964, 0.5139, 0.9816], ["Ti", 0.3577, 0.8524, 0.7386], ["O", 0.1971, 0.1346, 0.1165], ["Ti", 0.5898, 0.0337, 0.3251], ["Tb", 0.0849, 0.5095, 0.8335], ["O", 0.6654, 0.8361, 0.058], ["O", 0.8756, 0.9696, 0.1155], ["O", 0.7251, 0.0368, 0.9002], ["O", 0.2229, 0.906, 0.8624], ["O", 0.9571, 0.3511, 0.8432], ["O", 0.7452, 0.2833, 0.755], ["O", 0.3422, 0.195, 0.5692], ["O", 0.8329, 0.5483, 0.7258], ["O", 0.4714, 0.8966, 0.8652], ["Ti", 0.5076, 0.2098, 0.6079], ["O", 0.9658, 0.0833, 0.5135], ["Tb", 0.6731, 0.7531, 0.2553], ["Tb", 0.1314, 0.7546, 0.5368], ["O", 0.4367, 0.4467, 0.0168], ["Tb", 0.3518, 0.7585, 0.2572], ["O", 0.6305, 0.353, 0.0804], ["Ti", 0.4714, 0.3054, 0.1527], ["O", 0.4803, 0.5453, 0.5892], ["O", 0.5356, 0.6503, 0.904], ["O", 0.4229, 0.1722, 0.2578], ["Ti", 0.9884, 0.213, 0.4158], ["O", 0.7651, 0.8023, 0.8323], ["O", 0.1582, 0.3939, 0.9968], ["Ti", 0.2774, 0.4921, 0.0549], ["O", 0.9521, 0.3307, 0.5396], ["O", 0.1348, 0.8501, 0.19], ["O", 0.7302, 0.5129, 0.4156], ["O", 0.4436, 0.302, 0.7492], ["O", 0.3531, 0.8419, 0.0674], ["O", 0.3248, 0.8527, 0.4436], ["O", 0.0409, 0.5978, 0.4543], ["Tb", 0.1449, 0.4992, 0.3212], ["O", 0.0271, 0.907, 0.6734], ["O", 0.5433, 0.4038, 0.2947], ["Ti", 0.4177, 0.6911, 0.5237], ["O", 0.9505, 0.4856, 0.2195], ["O", 0.2415, 0.1532, 0.8587], ["Ti", 0.8953, 0.5988, 0.1119], ["O", 0.9899, 0.0719, 0.2795], ["O", 0.5093, 0.0658, 0.4755], ["Ti", 0.8421, 0.1189, 0.1996], ["O", 0.5057, 0.6693, 0.1371]]}, "structure_after_r2scan": {"lattice_angstrom": [[10.892, 0.155, -0.144], [0.155, 10.813, -0.438], [-0.144, -0.438, 11.06]], "sites_fractional": [["Tb", 0.7625, 0.3915, 0.2352], ["O", 0.0099, 0.6211, 0.9933], ["O", 0.2532, 0.5952, 0.9125], ["O", 0.6038, 0.4445, 0.8661], ["Tb", 0.9008, 0.1822, 0.6954], ["Ti", 0.3323, 0.0132, 0.4899], ["Ti", 0.876, 0.9244, 0.5122], ["Ti", 0.7801, 0.4332, 0.8281], ["O", 0.2955, 0.3627, 0.1949], ["O", 0.2241, 0.415, 0.7257], ["O", 0.5287, 0.6979, 0.3816], ["Ti", 0.5076, 0.7864, 0.0005], ["O", 0.5902, 0.3006, 0.5172], ["O", 0.466, 0.1899, 0.0288], ["O", 0.0083, 0.0977, 0.8557], ["Ti", 0.5773, 0.447, 0.4522], ["Ti", 0.9363, 0.7971, 0.751], ["O", 0.9726, 0.8604, 0.9135], ["Tb", 0.1478, 0.7727, 0.9935], ["Ti", 0.6059, 0.5306, 0.0288], ["O", 0.7764, 0.9142, 0.3818], ["O", 0.8577, 0.766, 0.5852], ["O", 0.1286, 0.2958, 0.3513], ["O", 0.4905, 0.8242, 0.6268], ["Ti", 0.9948, 0.8908, 0.2571], ["Tb", 0.595, 0.2311, 0.8856], ["O", 0.7202, 0.5794, 0.177], ["O", 0.0234, 0.8594, 0.4172], ["Ti", 0.2414, 0.1985, 0.2591], ["Tb", 0.4098, 0.5209, 0.7686], ["Tb", 0.6459, 0.9188, 0.7264], ["O", 0.5114, 0.9166, 0.248], ["O", 0.6742, 0.1275, 0.2481], ["O", 0.7941, 0.0062, 0.6444], ["Tb", 0.0291, 0.238, 0.0062], ["Tb", 0.3364, 0.0397, 0.9961], ["O", 0.2499, 0.0682, 0.3636], ["Ti", 0.8001, 0.9075, 0.9682], ["O", 0.308, 0.701, 0.6788], ["O", 0.1195, 0.1696, 0.6695], ["Tb", 0.8872, 0.5486, 0.5474], ["O", 0.0468, 0.6708, 0.7188], ["O", 0.2256, 0.6117, 0.1622], ["O", 0.2909, 0.6253, 0.4162], ["O", 0.8566, 0.2565, 0.3473], ["Ti", 0.2614, 0.2519, 0.719], ["Ti", 0.1337, 0.0292, 0.7665], ["O", 0.8944, 0.7447, 0.2043], ["O", 0.2735, 0.9635, 0.6448], ["O", 0.5496, 0.0989, 0.7226], ["O", 0.8608, 0.2288, 0.1094], ["O", 0.7784, 0.535, 0.9778], ["Ti", 0.3599, 0.8525, 0.7382], ["O", 0.1868, 0.1362, 0.1128], ["Ti", 0.5398, 0.0689, 0.3095], ["Tb", 0.0622, 0.4997, 0.8265], ["O", 0.6687, 0.8326, 0.0487], ["O", 0.868, 0.9618, 0.1265], ["O", 0.7225, 0.0365, 0.9083], ["O", 0.2244, 0.907, 0.8585], ["O", 0.9324, 0.3486, 0.8641], ["O", 0.7313, 0.282, 0.7492], ["O", 0.3356, 0.188, 0.5738], ["O", 0.8499, 0.5352, 0.7366], ["O", 0.4725, 0.9042, 0.8686], ["Ti", 0.5034, 0.2036, 0.6123], ["O", 0.9469, 0.0906, 0.5121], ["Tb", 0.6785, 0.7737, 0.2499], ["Tb", 0.1409, 0.7463, 0.5423], ["O", 0.4296, 0.4484, 0.0295], ["Tb", 0.3509, 0.7628, 0.2475], ["O", 0.6277, 0.3625, 0.0796], ["Ti", 0.4639, 0.3208, 0.1479], ["O", 0.4889, 0.5446, 0.5727], ["O", 0.5178, 0.6545, 0.8959], ["O", 0.4198, 0.1759, 0.2513], ["Ti", 0.9903, 0.2248, 0.4374], ["O", 0.7748, 0.8005, 0.8225], ["O", 0.1528, 0.3882, 0.981], ["Ti", 0.2663, 0.4952, 0.0407], ["O", 0.9568, 0.3397, 0.5629], ["O", 0.1359, 0.8501, 0.1869], ["O", 0.7312, 0.4929, 0.4296], ["O", 0.4422, 0.3092, 0.7447], ["O", 0.3496, 0.8431, 0.0607], ["O", 0.3241, 0.8471, 0.4424], ["O", 0.0491, 0.5874, 0.4568], ["Tb", 0.1497, 0.4983, 0.3099], ["O", 0.0344, 0.9101, 0.6728], ["O", 0.542, 0.3964, 0.2942], ["Ti", 0.429, 0.6949, 0.5045], ["O", 0.9584, 0.4761, 0.1952], ["O", 0.2627, 0.1477, 0.8473], ["Ti", 0.8951, 0.5987, 0.1071], ["O", 0.9955, 0.0692, 0.2863], ["O", 0.4993, 0.0573, 0.4743], ["Ti", 0.8445, 0.1147, 0.2162], ["O", 0.5129, 0.6738, 0.1261]]}, "notes_on_the_results": {"known_limit": "Against 12 measured cases on GaN and SiC, ten of this method's conduction edges were within about 0.8 eV, as often high as low. MgO's was about 3 eV too low, and that of an oxide of Al and Ti 1.5 eV too high. So a change in the barrier for electrons between insulators was no better than predicting none. Where our DFT code holds a lanthanide's 4f shell in the core, it uses pslibrary's PAW files with an added f projector. That projector was set by agreement with VASP, so a repeat in VASP isn't wholly independent. "}, "run_times": ["r²SCAN and HSE06 on the channel's crystal in our DFT code (8 atoms): 8 s on 16 vCPUs (Intel Xeon).", "melt, quench and vibrations of the glass with PET-MAD, 6 runs (98 atoms): 2,085 to 2,365 s each on 4 vCPUs (AMD EPYC).", "r²SCAN relaxation of the glass in our DFT code, 6 runs (98 atoms): 110 to 521 s each on 16 vCPUs (AMD EPYC, Intel Xeon).", "levels of the glass in our DFT code, once with HSE06 and twice with dielectric-dependent PBE0, 6 runs (98 atoms): 219 to 518 s each on 16 vCPUs (AMD EPYC, Intel Xeon).", "melt and quench of the insulator on the channel with PET-MAD, 10 runs (278 atoms): 1,041 to 1,723 s each on 16 vCPUs (AMD EPYC, Intel Xeon).", "r²SCAN relaxation of the stack in our DFT code, 10 runs (374 atoms): 182 to 368 s each on 16 vCPUs (AMD EPYC, Intel Xeon)."]}